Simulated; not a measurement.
{"formula": "La2BiAs", "space_group": "P6_3/mmc", "property": "orbital make-up of the electronic states", "method": {"name": "r²SCAN+rVV10, with Löwdin's projections of the states", "program": "our DFT code", "known_error": "In our tests on 61 crystals, our DFT code and VASP agreed within 0.05 eV on a centre and 1 point on a share nine times in ten, but another choice of orbitals often changes a share by 10 to 60% of itself, and typically moves a centre by 0.1 eV, or by 0.3 for an early metal's d and 0.7 for a metal's p."}, "notes": ["Our DFT code projects the states on free atoms' orbitals, made orthogonal by Löwdin's method, and our own script averages over energy, so counts and shares are approximate.", "A shell's centre is the mean energy of the middle 80% of its filled states, over all its element's atoms, and its marks are the means around their 10% and 90% points. Its count includes its share of the bonds, so a formally empty shell has one too.", "Energies are from the Fermi level, and states are counted down to −12 eV, or −17 for La 5d, Bi 6s, Bi 6p, As 4s and As 4p. A shell may have gaps between its marks, so its centre is a mean and needn't be a level. Weight in a distant band can pull a mark far out, and the centre too.", "Densities of states are of both spins, and are converged to about 5%, except beside narrow peaks and in dips. Those at the Fermi level are averaged over about 0.1 eV, so beside a steep edge they take in its tail.", "The rest of the states lies in shells that aren't named, such as most elements' outer s, or in no orbital, as between the atoms. Most metals' empty p shells aren't projected on, so their neighbours' counts and shares take in part of that weight.", "The d shell of La is wide enough to take in part of the neighbours' states, so its weight in the filled states and at the Fermi level can be too high.", "The f shell of La is empty in the free atom, so its count is mixed in from other states, and its weight in the filled states and at the Fermi level depends much on the projection.", "These states are calculated without spin–orbit coupling, which would split Bi 6p."], "caution": "The crystal's structure or ground state is in some doubt; see the notes after the results.", "values": {"filled_shells": {"La 5d": {"electrons_per_atom": 1.9, "centre_eV": null, "lower_mark_eV": null, "upper_mark_eV": -0.8}, "La 4f": {"electrons_per_atom": 0.2, "centre_eV": -1.33, "lower_mark_eV": -4.0, "upper_mark_eV": -0.4}, "Bi 6s": {"electrons_per_atom": 1.6, "centre_eV": -9.97, "lower_mark_eV": -10.3, "upper_mark_eV": -9.8}, "Bi 6p": {"electrons_per_atom": 3.7, "centre_eV": -1.4, "lower_mark_eV": -2.6, "upper_mark_eV": -0.6}, "As 4s": {"electrons_per_atom": 1.5, "centre_eV": -10.09, "lower_mark_eV": -10.3, "upper_mark_eV": -9.8}, "As 4p": {"electrons_per_atom": 3.9, "centre_eV": -2.16, "lower_mark_eV": -3.0, "upper_mark_eV": -1.3}}, "states_at_the_fermi_level_per_eV_per_atom": 0.12, "mean_states_per_eV_per_atom_in_ranges_from_the_fermi_level": {"−1.5 to 0 eV": 0.73, "−0.3 to 0 eV": 0.12, "0 to 0.3 eV": 0.16, "0 to 1.5 eV": 0.43}, "shares_at_the_fermi_level_percent": {"La 5d": 56, "Bi 6p": 25, "La 4f": 9, "As 4p": 7, "the rest": 3}, "states_at_the_fermi_level_per_eV_per_atom_of_its_element": {"La 5d": 0.14, "La 4f": 0.023, "Bi 6s": 0.0, "Bi 6p": 0.12, "As 4s": 0.0, "As 4p": 0.035}}, "structure": {"cell": {"a": 4.492, "c": 15.217}, "sites": [["La", "4f", "1/3", "2/3", 0.6132], ["Bi", "2c", "1/3", "2/3", 0.25], ["As", "2a", 0, 0, 0]], "relaxed_in": "r²SCAN+rVV10", "starting_structure": "a calculated one from the Alexandria database"}, "ground_state": {"method": "r²SCAN+rVV10", "program": "our DFT code", "energy_above_hull_meV_per_atom": 86, "magnetic_order": "none"}, "notes_on_the_results": {"notes": ["Part of La 5d lies far down, among the s bands, which pull its lower mark down to −7.7 eV, and can pull its centre too, which comes out at −2.19 eV, so neither is given as a value.", "Within 1.5 eV of the Fermi level the density of states, per eV and atom and averaged over about 0.1 eV, is highest (1.25) at −1.45 eV. It stays above half of that from −2.58 to −0.53 eV, which reaches beyond those 1.5 eV. Within 1.5 eV of the Fermi level it is lowest (0.11) at −0.05 eV.", "The remaining notes are on the crystal's structure and ground state.", "Another structure of this formula, one from Alexandria in space group R-3m, lies 63 meV per atom below the crystal.", "Spin–orbit coupling takes the ground state's density of states at the Fermi level from 0.12 to 0.20 per eV per atom."]}, "run_times": {"this_property": ["Our DFT code, r²SCAN+rVV10 single point with density of states (8 atoms, 243 k-points, 1,445-point k-mesh for the density of states): 23 s on 16 vCPUs (Intel Xeon)."]}}